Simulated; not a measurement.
{"formula": "ZnWO4", "space_group": "P2/c", "property": "vacancy", "of": {"defect": "Zn vacancy", "charge": 0}, "method": {"name": "r²SCAN supercell, relaxed in a fixed cell", "program": "dft", "known_error": "In 25 pure metals the vacancy's energy was 0.3 eV from the measured one on average and up to 1.1 eV off, and five vacancies other than O's in compounds with a gap were 0.2 to 1.1 eV too low; no alloy or metallic compound was checked, and of magnetic compounds only two oxides, whose O vacancies were 0.3 and 0.9 eV too high."}, "notes": ["It is in a supercell of 96 atoms that repeats every 11.0 Å.", "In the compound the chemical potential of Zn is at most its element's, and wherever it is lower, the vacancy costs less by as much.", "Only the neutral defect was calculated, though in a crystal with a gap a charged one may cost less.", "The values leave out spin–orbit coupling.", "The remaining notes are on the crystal's structure and ground state.", "In a wide-gap oxide of Ti, V, Nb, Ta, Mo or W, the gap in r²SCAN is typically 0 to 15% below the measured edge of absorption, by our tests."], "caution": "Some of these results are doubtful; see the notes after them.", "values": {"formation_energy_with_its_atom_put_in_its_element_eV": 6.88, "the_same_with_no_atom_moved_eV": 7.84, "element_as": "hcp Zn (space group P6_3/mmc)", "change_of_net_moment_muB": null}, "structure": {"cell": {"a": 4.675, "b": 5.725, "c": 4.912, "beta": 90.56}, "sites": [["Zn", "2e", 0, 0.1795, 0.25], ["W", "2f", 0.5, 0.683, 0.25], ["O", "4g", 0.2438, 0.124, 0.5969], ["O", "4g", 0.2832, 0.394, 0.0635]], "relaxed_in": "r²SCAN", "starting_structure": "a measured one from the Crystallography Open Database"}, "ground_state": {"method": "r²SCAN", "program": "dft", "energy_above_hull_meV_per_atom": 0, "magnetic_order": "none"}, "notes_on_the_results": {"notes": ["Relaxing moves the nearest atoms: 6 O by 0.11 Å outwards on average.", "It has no moment. A state with 1.8 μB lies 0.02 eV lower in this cell. It was set aside, since it lies higher once each has its estimated correction for band filling. That estimate is rough for such a vacancy, so its moment is unsure. The crystal's gap in r²SCAN is 3.29 eV, and the vacancy leaves 2.0 holes in the valence band or near it. Electrons or holes crowd the band of so small a cell, and an estimate of that, 0.14 eV, has been taken off the energy. Even so, the vacancy's energy can lie 0.5 eV from a lone one's.", "Many real oxides, nitrides and halides trap a hole on one or two anions beside a cation's vacancy, and a functional without exact exchange tends to spread it. So such a vacancy's empty levels may lie much deeper in the gap, and nothing here shows that it is a shallow acceptor.", "A learned potential (PET-OMat) gave DFT its first guess, and found no other low minimum by pushing the atoms around this vacancy. Four further starting structures for DFT had a new bond between two of the vacancy's anions. Those gave no clearly lower form. Also relaxed: the same site from a starting structure with bonded anions, 0.01 eV higher, but 0.13 eV lower without our estimates for crowded bands (its largest move is O's 0.70 Å and its shortest new contact is O–O at 1.43 Å); the same site from a starting structure with bonded anions, 0.56 eV higher (its largest move is O's 1.11 Å and its shortest new contact is O–O at 1.42 Å); the same site from a starting structure with bonded anions, 1.59 eV higher (its largest move is O's 1.59 Å, its shortest new contact is O–O at 1.35 Å and its highest filled level lies about 1.0 eV above the valence band).", "The remaining notes are on the crystal's structure and ground state.", "Learned potentials relaxed some other structures of this formula and put them higher, and DFT didn't calculate them, so one may still be lower."]}, "run_times": {"this_property": ["The learned potential PET-OMat, relaxations of a supercell with a vacancy (95 atoms, 1 defect position): 2.1 min on 16 vCPUs (AMD EPYC).", "r²SCAN relaxation in a fixed cell, 7 runs (9 k-points): from 43 s (96 atoms, 5 steps) to 2.1 min (95 atoms, 12 steps) on 16 vCPUs (AMD EPYC), summing to 9.3 min.", "r²SCAN single point, 13 runs (95 atoms): from 30 s (9 k-points) to 96 s (9 k-points, spin-polarised) on 16 vCPUs, summing to 14 min.", "r²SCAN single point, 2 runs (12 atoms): 4 s (72 k-points) and 6 s (128 k-points) on 4 vCPUs (Intel Xeon 6975P-C).", "Together these used 6.7 vCPU-hours.", "Its runs, timed or not, include those on the perfect crystal, but not any shared ones behind its element's energy."]}}